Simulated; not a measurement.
{"formula": "Ca2PdAu3Ga4", "space_group": "P-4m2", "property": "Mössbauer parameters", "of": {"nucleus": "197Au"}, "method": {"name": "r²SCAN", "program": "dft", "known_error": "Those of linear gold(I) were 11 to 38% too small, and those of square-planar gold(III) up to 1.9 mm/s off, most of all where the measured one is near zero."}, "notes": ["Spin–orbit coupling is left out, which can move the gradients at and beside Au. In our tests it moved some heavy elements' by next to nothing, and Bi's in Bi₂Se₃ by over half.", "The line was fitted to shifts from −1.47 to +2.45 mm/s, so one outside that range may be further off."], "caution": "Some of these results are doubtful; see the notes after them.", "values": {"sites": {"Au1": {"isomer_shift_mm_per_s": null, "quadrupole_splitting_mm_per_s": 0.74, "Vzz_1e21_V_per_m2": 7.02, "asymmetry": 0, "Vzz_axis": "along c"}, "Au2": {"isomer_shift_mm_per_s": null, "quadrupole_splitting_mm_per_s": -0.52, "Vzz_1e21_V_per_m2": -4.89, "asymmetry": 0.13, "Vzz_axis": "along c (towards a neighbouring Ga)"}}}, "structure": {"cell": {"a": 4.274, "c": 10.84}, "sites": [["Ca", "2g", 0, 0.5, 0.2488], ["Pd", "1a", 0, 0, 0], ["Au", "1b", 0.5, 0.5, 0], ["Au", "2g", 0, 0.5, 0.6398], ["Ga", "1c", 0.5, 0.5, 0.5], ["Ga", "1d", 0, 0, 0.5], ["Ga", "2g", 0, 0.5, 0.8725]], "relaxed_in": "r²SCAN", "starting_structure": "a calculated one from the Alexandria database"}, "ground_state": {"method": "r²SCAN", "program": "dft", "energy_above_hull_meV_per_atom": 13, "magnetic_order": "none"}, "notes_on_the_results": {"notes": ["The parameters are for atoms at rest. Velocities are for the γ ray of 77.3 keV. The splitting has the sign of eQVzz, for the ground level's tabulated quadrupole moment Q of +547 mb (Stone, IAEA, INDC(NDS)-0833, 2021). A site's number counts its element's sites in the structure's order.", "At Au1 the isomer shift comes out as +3.70 mm/s.", "At Au1, a coarser mesh of k-points changes the quadrupole splitting by 0.07 mm/s.", "At Au2 the isomer shift comes out as +4.84 mm/s.", "By Löwdin's projections in the DFT code, Au1's d orbitals hold 9.57 electrons, and dxy + dx²−y² − (dxz + dyz)/2 − dz² is −0.01, with z along the axis of Vzz; Au2's d orbitals hold 9.56 electrons, and dxy + dx²−y² − (dxz + dyz)/2 − dz² is 0.00, with z along the axis of Vzz. These counts move charge from anions to cations, so they compare only between sites with like neighbours, and to about 0.03 electron. A positive imbalance makes Vzz more positive, but uneven p orbitals, which aren't counted, often outweigh it.", "The isomer shift is against a source in Pt, from the density at the nucleus by a straight line that is fitted to the measured shifts of 12 sites. It misses those by nearly a fifth of their range, so the shift isn't given as a value."]}, "run_times": {"this_property": ["r²SCAN single point with electric field gradients (10 atoms, 1,960 k-points): 2.0 min on 4 vCPUs (Intel Xeon).", "r²SCAN single point with electric field gradients on a coarser k-mesh as a check (10 atoms, 968 k-points): 83 s on 4 vCPUs (Intel Xeon).", "r²SCAN single point (10 atoms, 432 k-points): 46 s on 4 vCPUs (AMD EPYC).", "Together these used 17 vCPU-minutes."]}}